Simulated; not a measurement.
{"formula": "Nb2MoGe6", "space_group": "C222", "property": "relaxed structure and formation energy", "method": {"name": "r²SCAN", "program": "dft", "known_error": "On alloys and other crystals with few anions or none in our tests, it missed measured formation enthalpies by 0.05 eV per atom and volumes by 1.5% on average. Its competing phases and elements may have used any of our builds. Put on one zero, their energies agreed within 0.13 meV per atom in nine of ten, but about one magnetic run in fifty ended in another state."}, "notes": ["A learned potential took the relaxation's first steps, and DFT finished it. No distortion of lower symmetry was looked for, except any that an order of spins or orbitals brings, so the crystal may be unstable against one.", "The hull is built from a list of measured and predicted phases of these elements, in the same method. Most of those were relaxed by a learned potential and then loosely by DFT, which in a few left the potential's cell as it was.", "In our tests the cohesive energies of 22 transition metals missed by 0.4 eV per atom on average, and a compound carries its elements' errors in proportion.", "The states at the Fermi level are averaged over about 0.1 eV.", "A label such as Ge1 counts that element's sites, in the structure's order.", "The formation energy is relative to bcc Nb, bcc Mo and diamond Ge.", "Our list of phases has no other structure of this formula, so none was compared."], "structure": {"cell": {"a": 4.916, "b": 8.591, "c": 6.731}, "sites": [["Nb", "4k", 0.25, 0.25, 0.6646], ["Mo", "2a", 0, 0, 0], ["Ge", "4g", 0, 0.3345, 0], ["Ge", "8l", 0.2467, 0.4198, 0.3306]], "relaxed_in": "r²SCAN", "before_relaxation": {"source": "a calculated one from the Alexandria database", "space_group": "C222", "cell": {"a": 4.951, "b": 8.638, "c": 6.795}, "sites": [["Nb", "4k", 0.25, 0.25, 0.665], ["Mo", "2a", 0, 0, 0], ["Ge", "4g", 0, 0.3343, 0], ["Ge", "8l", 0.2475, 0.419, 0.3305]]}}, "values": {"formation_energy_eV_per_atom": -0.232, "energy_above_hull_meV_per_atom": 36, "cohesive_energy_eV_per_atom": 4.87, "band_gap_eV": 0.0, "states_at_fermi_level_per_eV_per_atom": 0.29, "unenhanced_sommerfeld_coefficient_mJ_per_K2_per_mol_of_atoms": 0.69, "density_g_per_cm3": 8.38, "volume_Å3_per_atom": 15.79, "magnetic_order": "none", "dimensions_of_bonding": 3, "is_polar": false, "nearest_neighbours_Å": {"Ge–Ge": 2.64, "Mo–Ge": 2.64, "Nb–Ge": 2.67}, "neighbours": {"Nb": "10 Ge at 2.67 to 2.87 Å, 2 Nb at 3.31 Å and 2 Mo at 3.35 Å", "Mo": "10 Ge (4 at 2.64, 4 at 2.84 and 2 at 2.87 Å) and 4 Nb at 3.35 Å", "Ge1": "5 Ge (2 at 2.64, 1 at 2.84 and 2 at 2.85 Å), 2 Nb at 2.67 Å and 3 Mo (2 at 2.84 and 1 at 2.87 Å)", "Ge2": "5 Ge at 2.64 to 2.92 Å, 1 Mo at 2.64 Å and 4 Nb (1 at 2.68, 2 at 2.84 and 1 at 2.87 Å)"}, "lowest_mixture_of_other_formulas": [{"formula": "NbGe2", "space_group": "P6_222", "share_of_atoms": 0.667, "formation_energy_eV_per_atom": -0.329, "structure_is_from": "the Materials Project"}, {"formula": "MoGe2", "space_group": "Pnma", "share_of_atoms": 0.333, "formation_energy_eV_per_atom": -0.144, "structure_is_from": "the Materials Project"}], "energy_above_that_mixture_meV_per_atom": 36}, "notes_on_the_results": {"notes": ["No lower state came from starting with parallel or opposed spins.", "It has no gap, as the valence and conduction bands overlap, by at least 0.58 eV."]}, "run_times": {"relaxation_and_ground_state": ["The learned potential PET-MAD, first guess at the structure, which DFT may not use (9 atoms): 8 s on 4 vCPUs (AMD EPYC).", "r²SCAN single point, 8 runs (9 atoms): from 18 s (240 k-points, light settings) to 42 s (600 k-points) on 4 vCPUs (Intel Xeon), summing to 4.0 min.", "r²SCAN single point, 4 runs (18 atoms, spin-polarised, light settings): from 21 s to 28 s (both of those: 120 k-points) on 16 vCPUs, summing to 96 s.", "r²SCAN relaxation (9 atoms, 320 k-points, 6 steps): 15 s on 16 vCPUs (Intel Xeon).", "r²SCAN single point with band energies, 2 runs (9 atoms, 320 k-points): 20 s (bands at 270 k-points) and 41 s (bands at 907 k-points) on 16 vCPUs (Intel Xeon).", "r²SCAN single point with band energies, 2 runs (9 atoms, 320 k-points): 24 s (bands at 15 k-points) and 29 s (bands at 35 k-points) on 4 vCPUs (Intel Xeon).", "Together these used 66 vCPU-minutes."]}}